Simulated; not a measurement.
{"material": "CoAl(110) on Zr-ended SrZrO₃(101) (orthorhombic perovskite structure)", "family": "metal films on oxides and halides", "design": {"metal": "CoAl(110)", "substrate": "SrZrO3(101):Zr"}, "interface": "CoAl(110) on Zr-ended SrZrO₃(101) (orthorhombic perovskite structure)", "metal_structure": "caesium chloride", "model": "A clean film on a clean face, at 0 K. It is strained to a common cell with at least six of its atoms to a layer, and never to a smaller one or a multiple of that, even where the two lattices match, so it usually meets the face at many different sites. The work of adhesion is the work to part them, or twice the metal's surface energy if that is less. The contact angle follows from it by the Young–Dupré equation.", "method": "r²SCAN+rVV10 with PAW at 450 eV, in the DFT code. The learned potential PET-MAD searched for the face's reconstruction and the film's placing, and DFT relaxed the lowest that it found, with the ceramic's lower half held and the film's outer layers rigid. There is no dipole correction. Each material's crystal and surface energy, and an insulator's band edges, were calculated once beforehand, and aren't among this design's timed runs.", "check_against_measurements": {"summary": "The work of adhesion was compared with published wetting, mostly read at second hand (Harding 1970, Ogino 1973, Li 1992, Gladkikh 2015, and others). Nearly all is of liquid drops, whose works were divided by 0.78, the median ratio of the liquids' measured tensions to the calculated surface energies. On 46 pairs, changes were 0.73 J/m² off, against 0.84 for predicting none, but changes of substrate alone were no better than predicting none, and Fe, Co and Ni on silica came out about 1 J/m² too low. So the least change is supported only for a change of metal. A single contact angle, fitted to all pairs, does better, at 0.60. Pairs that reacted in the laboratory were left out, though some are allowed here, such as Ti on MgO. The angle was not scored, and the height and the barrier are unchecked. Three pairs that were found later, on Y₂O₃ and BaTiO₃, were missed by 0.4 to 0.6 J/m², and leave those figures nearly as they are. Only 16 of the listed crystals were compared, so the rest are unchecked, as are films of Sb, Bi and compounds.", "properties": {"work of adhesion": {"bar": "missed, with an error in a change of 0.73 J/m² where at most 0.45 was allowed, and 73% of signs right where 80% were needed", "least_change_taken_as_resolved": "0.8 J/m²"}}, "failed": {"a work of adhesion's change between two substrates": "an error in a change of 0.68 J/m², against a bar of 0.45 and 0.60 for predicting no change"}}, "warnings": ["This face's ending names its highest atoms, or an ionic crystal's highest cation, which needn't make up its whole outer plane.", "The film is perfectly ordered, and none of its elements is let gather at a face. Its contact angle is only formal."], "work_of_adhesion_J_per_m2": 1.68, "work_to_part_J_per_m2": 1.68, "work_to_part_before_sides_relax_J_per_m2": 2.88, "work_to_part_by_PET_MAD_J_per_m2": 1.35, "given_back_as_sides_relax_J_per_m2": {"film": 0.2, "ceramic": 1.0}, "contact_angle_degrees": 112, "metal_surface_energy_J_per_m2": 2.67, "ceramic_surface_energy_mean_of_both_faces_J_per_m2": 1.44, "first_layer_above_highest_ceramic_atom_angstrom": 1.34, "first_layer_to_nearest_ceramic_atom": {"Al–Sr": {"least_angstrom": 4.22, "mean_angstrom": 4.51, "film_atoms": 6, "film_atoms_near_the_least": 5, "near_means_within_angstrom": 0.35}, "Al–O": {"least_angstrom": 1.9, "mean_angstrom": 2.48, "film_atoms": 6, "film_atoms_near_the_least": 3, "near_means_within_angstrom": 0.35}, "Al–Zr": {"least_angstrom": 3.0, "mean_angstrom": 3.31, "film_atoms": 6, "film_atoms_near_the_least": 4, "near_means_within_angstrom": 0.35}, "Co–Sr": {"least_angstrom": 4.59, "mean_angstrom": 4.96, "film_atoms": 6, "film_atoms_near_the_least": 2, "near_means_within_angstrom": 0.35}, "Co–O": {"least_angstrom": 2.02, "mean_angstrom": 2.65, "film_atoms": 6, "film_atoms_near_the_least": 3, "near_means_within_angstrom": 0.35}, "Co–Zr": {"least_angstrom": 2.65, "mean_angstrom": 2.81, "film_atoms": 6, "film_atoms_near_the_least": 4, "near_means_within_angstrom": 0.35}}, "in_the_top_angstrom_of_a_cell_of_the_bare_face": "8 O and 4 Zr", "area_angstrom2": 67.2, "film_principal_strains": [0.0273, -0.0296], "angle_as_laid_between_film_shortest_in_plane_bond_and_face_shortest_repeat_degrees": 33.7, "k_mesh": [3, 3, 1], "electron_barrier_with_HSE06_edges_eV": 2.12, "ceramic_HSE06_gap_on_its_mesh_eV": 5.34, "barrier_range_over_the_middle_atoms_eV": 0.62, "barrier_definition": "The bulk's HSE06 conduction edge, lined up on the electrostatic potential at the slab's middle atoms, less the slab's r²SCAN+rVV10 Fermi level. The range is the span of those atoms' line-ups. That span is between single sites of a thin, relaxed slab, and isn't the mean's error. In 173 test designs the innermost atoms alone moved the mean by at most about 0.25 eV.", "bulk_HSE06_and_r2SCAN_edges_seconds_on_16_CPUs": 61, "crystals": ["SrZrO₃ is indexed in Pnma, with a = 5.824 Å, b = 8.187 Å, c = 5.776 Å, as DFT relaxed it. It started from the Crystallography Open Database's entry 1528398, which PET-MAD relaxed first.", "CoAl is indexed in Pm-3m, with a = 2.818 Å, as DFT relaxed it. It started from the Materials Project's entry mp-284, which PET-MAD relaxed first."], "structure_relaxed_by_PET_MAD": {"cell_angstrom": [[0.0, 8.187, 0.0], [-8.203, 0.0, 0.0], [0.0, 0.0, 25.547]], "elements": ["Sr", "Sr", "O", "O", "O", "O", "Sr", "Sr", "O", "O", "O", "O", "Zr", "Zr", "Zr", "Zr", "O", "O", "O", "O", "Sr", "Sr", "O", "O", "O", "O", "Sr", "Sr", "O", "O", "O", "O", "Zr", "Zr", "Zr", "Zr", "O", "O", "O", "O", "Al", "Al", "Al", "Al", "Al", "Al", "Co", "Co", "Co", "Co", "Co", "Co", "Al", "Al", "Al", "Al", "Al", "Al", "Co", "Co", "Co", "Co", "Co", "Co", "Al", "Al", "Al", "Al", "Al", "Al", "Co", "Co", "Co", "Co", "Co", "Co", "Al", "Al", "Al", "Al", "Al", "Al", "Co", "Co", "Co", "Co", "Co", "Co"], "positions_angstrom": [[-2.002, 6.142, 5.512], [-6.499, 6.141, 5.531], [-3.818, 3.743, 5.502], [-3.817, 0.35, 5.502], [-0.202, 4.5, 5.5], [-0.201, 7.784, 5.501], [-5.771, 2.047, 5.718], [-1.976, 2.047, 5.717], [-7.9, 2.047, 7.051], [-6.089, 4.44, 7.231], [-6.089, 7.843, 7.231], [-3.619, 6.141, 7.321], [-8.147, 0.014, 7.489], [-8.147, 4.08, 7.488], [-4.026, 8.182, 7.489], [-4.026, 4.1, 7.489], [-4.418, 2.047, 7.766], [-1.981, 3.769, 7.832], [-1.981, 0.325, 7.832], [-0.16, 6.141, 7.92], [-6.054, 6.144, 9.467], [-2.138, 6.156, 9.491], [-7.826, 3.644, 9.615], [-7.873, 0.475, 9.659], [-4.354, 4.352, 9.588], [-4.332, 7.894, 9.59], [-1.899, 2.039, 9.659], [-5.931, 2.017, 9.768], [-3.893, 2.02, 11.205], [-1.968, 4.237, 11.053], [-1.964, 8.096, 11.07], [-7.946, 6.162, 11.072], [-3.955, 8.192, 11.67], [-8.173, -0.159, 11.649], [-8.128, 4.213, 11.543], [-3.946, 4.034, 11.653], [-0.508, 2.451, 12.669], [-6.122, 3.729, 11.921], [-6.129, 0.294, 11.907], [-4.406, 6.111, 11.806], [-7.443, 10.101, 14.015], [-7.416, 14.222, 14.049], [-10.135, 10.099, 13.871], [-10.127, 14.205, 14.0], [-12.809, 10.146, 14.058], [-12.811, 14.257, 13.718], [-8.788, 12.193, 14.155], [-8.79, 8.001, 14.204], [-11.486, 12.174, 14.185], [-11.458, 8.108, 14.177], [-14.235, 12.184, 13.917], [-14.26, 8.135, 13.904], [-7.373, 12.148, 16.033], [-7.374, 8.053, 16.048], [-10.134, 12.146, 16.099], [-10.133, 8.048, 16.116], [-12.882, 12.157, 16.039], [-12.881, 8.062, 16.024], [-8.769, 10.103, 16.064], [-8.758, 14.162, 16.08], [-11.49, 10.107, 16.093], [-11.519, 14.204, 16.059], [-14.232, 10.109, 16.05], [-14.204, 14.202, 16.009], [-7.394, 10.096, 18.055], [-7.394, 14.189, 18.055], [-10.128, 10.096, 18.055], [-10.128, 14.189, 18.055], [-12.862, 10.096, 18.055], [-12.862, 14.189, 18.055], [-8.761, 12.143, 18.055], [-8.761, 8.049, 18.055], [-11.495, 12.143, 18.055], [-11.495, 8.049, 18.055], [-14.23, 12.143, 18.055], [-14.23, 8.049, 18.055], [-7.394, 12.143, 20.047], [-7.394, 8.049, 20.047], [-10.128, 12.143, 20.047], [-10.128, 8.049, 20.047], [-12.862, 12.143, 20.047], [-12.862, 8.049, 20.047], [-8.761, 10.096, 20.047], [-8.761, 14.189, 20.047], [-11.495, 10.096, 20.047], [-11.495, 14.189, 20.047], [-14.23, 10.096, 20.047], [-14.23, 14.189, 20.047]]}, "structure_relaxed_by_DFT": {"cell_angstrom": [[0.0, 8.187, 0.0], [-8.203, 0.0, 0.0], [0.0, 0.0, 25.547]], "elements": ["Sr", "Sr", "O", "O", "O", "O", "Sr", "Sr", "O", "O", "O", "O", "Zr", "Zr", "Zr", "Zr", "O", "O", "O", "O", "Sr", "Sr", "O", "O", "O", "O", "Sr", "Sr", "O", "O", "O", "O", "Zr", "Zr", "Zr", "Zr", "O", "O", "O", "O", "Al", "Al", "Al", "Al", "Al", "Al", "Co", "Co", "Co", "Co", "Co", "Co", "Al", "Al", "Al", "Al", "Al", "Al", "Co", "Co", "Co", "Co", "Co", "Co", "Al", "Al", "Al", "Al", "Al", "Al", "Co", "Co", "Co", "Co", "Co", "Co", "Al", "Al", "Al", "Al", "Al", "Al", "Co", "Co", "Co", "Co", "Co", "Co"], "positions_angstrom": [[-2.002, 6.142, 5.512], [-6.499, 6.141, 5.531], [-3.818, 3.743, 5.502], [-3.817, 0.35, 5.502], [-0.202, 4.5, 5.5], [-0.201, 7.784, 5.501], [-5.771, 2.047, 5.718], [-1.976, 2.047, 5.717], [-7.9, 2.047, 7.051], [-6.089, 4.44, 7.231], [-6.089, 7.843, 7.231], [-3.619, 6.141, 7.321], [-8.147, 0.014, 7.489], [-8.147, 4.08, 7.488], [-4.026, 8.182, 7.489], [-4.026, 4.1, 7.489], [-4.418, 2.047, 7.766], [-1.981, 3.769, 7.832], [-1.981, 0.325, 7.832], [-0.16, 6.141, 7.92], [-6.083, 6.15, 9.462], [-2.138, 6.147, 9.47], [-7.819, 3.64, 9.604], [-7.86, 0.47, 9.645], [-4.367, 4.369, 9.585], [-4.35, 7.882, 9.584], [-1.897, 2.038, 9.642], [-5.933, 2.017, 9.768], [-3.903, 2.017, 11.226], [-1.97, 4.209, 11.023], [-1.967, 8.098, 11.011], [-7.945, 6.162, 11.115], [-3.948, 8.182, 11.628], [-8.19, -0.137, 11.629], [-8.141, 4.206, 11.522], [-3.952, 4.038, 11.621], [-0.464, 2.44, 12.677], [-6.127, 3.74, 11.898], [-6.135, 0.278, 11.882], [-4.388, 6.112, 11.839], [-7.428, 10.103, 14.017], [-7.414, 14.242, 14.054], [-10.119, 10.135, 13.864], [-10.128, 14.184, 13.981], [-12.787, 10.14, 14.05], [-12.806, 14.26, 13.725], [-8.777, 12.207, 14.144], [-8.859, 8.018, 14.196], [-11.465, 12.164, 14.186], [-11.38, 8.104, 14.171], [-14.229, 12.192, 13.902], [-14.25, 8.139, 13.877], [-7.365, 12.138, 16.017], [-7.375, 8.05, 16.017], [-10.122, 12.14, 16.091], [-10.127, 8.042, 16.137], [-12.874, 12.153, 16.023], [-12.867, 8.054, 15.992], [-8.765, 10.096, 16.047], [-8.754, 14.158, 16.074], [-11.482, 10.103, 16.087], [-11.508, 14.198, 16.046], [-14.224, 10.096, 16.026], [-14.196, 14.195, 15.998], [-7.387, 10.09, 18.047], [-7.387, 14.184, 18.047], [-10.122, 10.09, 18.047], [-10.122, 14.184, 18.047], [-12.856, 10.09, 18.047], [-12.856, 14.184, 18.047], [-8.754, 12.137, 18.047], [-8.754, 8.043, 18.047], [-11.489, 12.137, 18.047], [-11.489, 8.043, 18.047], [-14.223, 12.137, 18.047], [-14.223, 8.043, 18.047], [-7.387, 12.137, 20.039], [-7.387, 8.043, 20.039], [-10.122, 12.137, 20.039], [-10.122, 8.043, 20.039], [-12.856, 12.137, 20.039], [-12.856, 8.043, 20.039], [-8.754, 10.09, 20.039], [-8.754, 14.184, 20.039], [-11.489, 10.09, 20.039], [-11.489, 14.184, 20.039], [-14.223, 10.09, 20.039], [-14.223, 14.184, 20.039]]}, "notes_on_the_results": {"warnings": ["The ceramic's top, from which the height is taken, is at its highest O, and 0.67 Å above the bare face's. Of the atoms in its outer 1 Å, 2 of 8 O have risen by 0.11 to 0.88 Å, 1 of 4 Zr has risen by 0.12 Å and 5 of 8 O have sunk by 0.15 to 0.26 Å. The rest have kept their heights within 0.1 Å."]}, "run_times": ["search of a film's placings with PET-MAD (88 atoms): 163 s on 16 vCPUs (AMD EPYC).", "r²SCAN+rVV10 relaxation of a slab, 5 runs (40 to 88 atoms): 26 to 246 s each on 16 vCPUs (AMD EPYC, Intel Xeon).", "r²SCAN+rVV10 levels of a slab (88 atoms): 38 s on 16 vCPUs (AMD EPYC)."]}